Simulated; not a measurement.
{"formula": "La2Ni4Sn3Sb", "space_group": "P-4m2", "property": "Bader charges", "method": {"name": "r²SCAN, with Bader's analysis of the density", "program": "our DFT code", "known_error": "In our tests on over 100 crystals, our DFT code's and VASP's mean charges of an element differed by 0.01 e in the median, and by about 0.3 e at most, in perchlorates, where our DFT code's match a calculation with all the electrons."}, "notes": ["Sites are numbered by element in the order of the structure's list, and are given only where an element's atoms differ by 0.05 e or more.", "A Bader charge is not an oxidation state: in a salt it's usually smaller, and in an alloy it also counts how the atoms share the space.", "Our own script averages the atoms' charges, and gives any maximum of the density on a bond between two like atoms of a non-metal or metalloid to those atoms.", "Electrons between the atoms, as in an electride, count as an atom's unless the density has a maximum there.", "The values leave out spin–orbit coupling."], "values": {"mean_charges_e": {"La": 1.53, "Ni": -0.55, "Sn": -0.18, "Sb": -0.3}, "charges_of_unlike_sites_e": {"Ni1": -0.53, "Ni2": -0.52, "Ni3": -0.58, "Sn1": -0.01, "Sn2": -0.27}, "mean_basin_volumes_Å3": {"La": 22.4, "Ni": 16.4, "Sn": 23.0, "Sb": 24.0}}, "structure": {"cell": {"a": 4.495, "c": 10.065}, "sites": [["La", "2g", 0, 0.5, 0.2401], ["Ni", "1a", 0, 0, 0], ["Ni", "1b", 0.5, 0.5, 0], ["Ni", "2g", 0, 0.5, 0.6223], ["Sn", "1c", 0.5, 0.5, 0.5], ["Sn", "2g", 0, 0.5, 0.8766], ["Sb", "1d", 0, 0, 0.5]], "relaxed_in": "r²SCAN", "starting_structure": "a calculated one from the Alexandria database"}, "ground_state": {"method": "r²SCAN", "program": "our DFT code", "energy_above_hull_meV_per_atom": 55, "magnetic_order": "none"}, "run_times": {"this_property": ["Our DFT code, r²SCAN single point with Bader charges (10 atoms, 432 k-points): 61 s on 4 vCPUs (AMD EPYC)."]}}